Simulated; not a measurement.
{"formula": "RuSbO4", "space_group": "I4_1md", "property": "effective masses", "method": {"name": "r²SCAN without spin–orbit coupling or phonons, as the bare bands' conductivity masses, averaged over each edge's carriers at 300 K", "program": "The DFT code and BoltzTraP2 26.3.1", "known_error": "We have no test on magnets, whose masses depend strongly on the functional."}, "notes": ["A carrier's mass is the harmonic mean over directions.", "The distance to the next band is the least at one k-point, among the states within 0.1 eV of the edge.", "Spin–orbit coupling on its heavy atoms can change the masses markedly.", "The moments are held in their order, which a real crystal may have lost at 300 K. Another order, even of nearly the same energy, can halve or double a heavy mass.", "Coordinates of k are in the reciprocal axes of the conventional cell.", "The remaining notes are on the crystal's structure and ground state.", "The magnetic orders were compared without spin–orbit coupling, which is strong on Ru, and can change which is lowest.", "r²SCAN can choose the wrong magnetic order, or give one to a crystal that really has none."], "caution": "Some of these results are doubtful; see the notes after them.", "values": {"electron_mass_mₑ": 0.56, "electron_masses_by_direction_mₑ": {"in the ab plane": 0.43, "along c": 1.4}, "electron_density_of_states_mass_mₑ": 0.66, "effective_density_of_conduction_states_at_300_K_per_cm3": 1.4e+19, "conduction_bottom_at": "Γ", "distance_to_the_next_conduction_band_of_its_spin_eV": 0.35, "hole_mass_mₑ": 2.8, "hole_masses_by_direction_mₑ": {"in the ab plane": 2.5, "along c": 3.7}, "hole_density_of_states_mass_mₑ": 6.5, "effective_density_of_valence_states_at_300_K_per_cm3": 4.2e+20, "valence_top_at": "zone-boundary point k = (0.5, 0.5, 0)", "distance_to_the_next_valence_band_of_its_spin_eV": 0.35}, "structure": {"cell": {"a": 6.551, "c": 6.303}, "sites": [["Ru", "4a", 0, 0, 0], ["Sb", "4a", 0, 0, 0.4913], ["O", "8b", 0, 0.1923, 0.7377], ["O", "8b", 0, 0.1953, 0.248]], "relaxed_in": "r²SCAN", "starting_structure": "a calculated one from the Alexandria database"}, "ground_state": {"method": "r²SCAN", "program": "dft", "energy_above_hull_meV_per_atom": 0, "magnetic_order": "antiferromagnetic"}, "notes_on_the_results": {"notes": ["The gap of these bands, 0.39 eV, is well under HSE06's, 1.38, but HSE06 can overstate the gaps of such compounds, so either may be the nearer.", "The real crystal may be a metal, without these band edges.", "The remaining notes are on the crystal's structure and ground state.", "Without a U, the gap in r²SCAN of a compound with moments on an open d shell can be several times too narrow."]}, "run_times": {"this_property": ["r²SCAN single point with band energies, 6 runs (12 atoms, 256 k-points, spin-polarised): from 11 s (bands at 21 k-points) to 35 s (bands at 320 k-points) on 16 vCPUs (AMD EPYC), summing to 2.4 min.", "BoltzTraP2, band interpolation and Boltzmann transport (12 atoms, 8 bands, 611 irreducible k-points): 42 s on 4 vCPUs (Intel Xeon).", "Together these used 41 vCPU-minutes."]}}